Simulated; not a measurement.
{"material": "amorphous SiO₂/largely crystalline HfO₂ with an oxide layer of 50% Dy and 50% Sr", "family": "dipole layers between amorphous silica and largely crystalline hafnia", "design": {"dopant": "Dy", "codopant": "Sr", "share": 50}, "added_cations_1e14_per_cm2": {"Dy": 3.63, "Sr": 3.63}, "method": "Learned potentials made this structure. NEP89 quenched the two films, and PET-MAD relaxed them, and then, with every mass set to 25 u, melted the middle of the stack at 5000 K, held it at 3200 K for 4.5 ps, cooled it to 1400 K in 9 ps and then to 100 K, and relaxed it. r²SCAN in our DFT code at 500 eV (PAW, Γ point, dipole correction) then relaxed it for up to 12 steps, towards 0.12 eV/Å. Atoms tagged 0 stayed where the potentials put them, and those tagged 2 moved as one body. The undoped stacks' and crystalline oxides' values were calculated beforehand in our DFT code, with the same PAW files. A threshold shift is the vacuum step of a blank, which is the same stack with a layer of HfO₂, less this stack's. The learned potential is poor for open 4f shells, so it melted Y in place of Dy, and only the DFT relaxation tells the two apart. There Dy is trivalent, with its 4f electrons held in the core, so their levels are left out of the gap.", "check_against_measurements": "This method missed its check: for six elements, differences between mean shifts were 0.32 V off, where 0.25 was allowed and predicting no change gives 0.44. That supports a large change's direction, and not its size. The other quantities are unchecked. Measured with Dy alone, in other stacks: about −0.25 V from a 1 nm cap, of which an unknown share reached the interface (Van Elshocht et al., Journal of Vacuum Science and Technology B 27, 209, 2009). Measured with Sr alone, in other stacks: the most negative of five caps of unknown dose (Kirsch et al., Applied Physics Letters, 2008), whose shifts were 0.25 to 0.6 V in size (Sivasubramani et al., VLSI Symposium 2007).", "limits": "There is no silicon channel, gate metal or fixed charge, and the layer was put at the interface by hand. The potentials have no explicit long-range electrostatics. PET-MAD's energies favour large dipoles more than r²SCAN's do, so it probably exaggerates differences between layers. The slab's free faces can set its gap. The melt's height is fixed by an assumed volume for each oxide, which the added thickness mostly repeats.", "note": "This is one small glass. Its step scatters from glass to glass by 0.6 to 1.2 V, depending on the layer, so only the mean of many is a prediction. A state's shares are as our DFT code divides it among the atoms, and another division would give other shares.", "caution": "Some of these results are doubtful; see the notes after them.", "zero_of_the_shifts": "The blank only adds HfO₂ to HfO₂, which should shift nothing, yet its vacuum step lies 0.26 ± 0.05 V from that of the stack with no layer, for an unknown cause. So the zero of these shifts is unsure by about that much, and those from the blank were mostly more negative than the measured ones.", "threshold_shift_of_all_cells_V": {"mean": -0.905, "standard_error": 0.085, "cells": 127, "mean_from_the_stack_with_no_layer": -0.65}, "r2SCAN": {"vacuum_step_hafnia_less_silica_eV": -1.062, "slab_gap_eV": 4.084, "highest_filled_state_shares": {"Si": 0.0, "O": 0.94, "Hf": 0.01, "Sr": 0.01, "Dy": 0.03}, "lowest_empty_state_shares": {"Si": 0.0, "O": 0.39, "Hf": 0.6, "Sr": 0.01, "Dy": 0.01}, "threshold_shift_V": -0.418, "largest_force_left_eV_per_angstrom": 0.11, "dopants": {"Dy": {"effective_coordination_number": 5.4, "oxygen_bond_angstrom": 2.28, "share_of_its_oxygens_on_Si": 0.31, "share_of_its_oxygens_on_Hf": 0.62}, "Sr": {"effective_coordination_number": 4.98, "oxygen_bond_angstrom": 2.506, "share_of_its_oxygens_on_Si": 0.61, "share_of_its_oxygens_on_Hf": 0.44}}, "Si_O_Si_bridges": 43, "oxygens_on_one_Si": 10, "O_O_bonds": 0}, "structure_from_the_learned_potentials": {"cell_angstrom": [10.5, 10.5, 29.0], "elements": "Si O Si O O O O O O Si O O Si O O O Si O O O Si O O O Si O O O O O Si O Si Si Si Si Si Si O O O O O Si Si O O O Si O O Si O Si Si O O Si O Si O O O O Si O O O O O Si O O Hf O O O O O O O O Hf Hf O Hf O O Hf O O O O O O O O O Hf Hf Hf Hf Hf Hf Hf O Hf O O O O O Hf Hf Hf Hf O O O Hf O O O Hf O O O Hf O O O O O Hf Hf O O O O Hf O Hf O O O Sr O O Dy O Dy O Sr O O O O O Dy Dy Sr Sr", "tags": "001010011000010001111111000001010000111000110110110101100110010001101110211221221112112121212112221212111221111211212211222211222212122112121221111111111111111111", "positions_angstrom": [[4.132, 8.754, 5.85], [2.688, 8.373, 5.148], [10.219, 9.196, 11.793], [7.721, 10.191, 6.211], [8.743, 8.403, 12.045], [3.812, 10.216, 6.458], [1.936, 1.716, 5.968], [3.812, 3.199, 9.951], [5.758, 9.328, 11.004], [5.612, 3.394, 6.562], [0.353, 2.418, 8.058], [10.269, 0.332, 6.564], [8.254, 7.881, 8.386], [9.258, 2.618, 10.274], [8.756, 3.938, 7.82], [3.432, 5.638, 8.268], [9.342, 2.672, 8.652], [2.73, 1.104, 11.038], [3.415, 9.334, 12.091], [6.264, 2.721, 10.749], [4.384, 8.475, 11.065], [5.566, 5.174, 10.237], [9.397, 2.003, 12.866], [1.545, 6.106, 9.92], [0.407, 1.832, 6.52], [3.043, 1.366, 8.238], [9.001, 9.326, 8.368], [4.945, 4.82, 6.139], [0.233, 7.231, 5.47], [0.514, 8.221, 10.8], [9.237, 6.753, 5.908], [3.512, 7.921, 9.77], [8.638, 3.799, 6.194], [2.546, 6.866, 8.893], [3.883, 5.871, 6.713], [1.753, 7.31, 5.996], [0.798, 6.653, 11.25], [5.965, 1.05, 10.989], [5.001, 0.851, 9.696], [9.83, 2.774, 5.693], [2.514, 5.866, 5.818], [5.71, 3.415, 8.166], [6.28, 6.397, 17.465], [4.92, 5.513, 17.696], [7.04, 8.724, 5.992], [5.344, 4.768, 12.961], [2.727, 0.816, 13.809], [8.46, 1.379, 8.174], [5.357, 3.65, 9.734], [0.412, 9.325, 13.223], [4.424, 7.41, 6.738], [8.444, 6.961, 11.296], [5.634, 8.903, 5.188], [5.636, 5.748, 11.751], [9.076, 1.432, 11.405], [9.16, 6.843, 7.531], [8.917, 5.226, 5.48], [3.549, 1.614, 9.725], [7.942, 7.282, 9.815], [3.354, 1.25, 6.669], [6.888, 8.104, 7.514], [9.757, 6.018, 11.345], [7.098, 3.296, 5.897], [4.581, 2.198, 6.158], [8.854, 0.055, 7.324], [4.317, 4.996, 16.285], [9.995, 0.132, 11.084], [1.863, 7.658, 7.615], [7.243, 6.166, 12.027], [4.789, 7.12, 11.946], [3.416, 0.443, 12.399], [8.114, 7.74, 5.245], [9.115, 1.558, 23.797], [5.666, 1.355, 17.803], [7.932, 5.123, 20.179], [6.306, 1.556, 23.848], [9.116, 5.06, 23.795], [10.376, 8.509, 19.507], [1.376, 3.307, 22.036], [3.871, 8.556, 23.799], [5.898, 0.3, 15.974], [8.624, 8.473, 17.676], [0.206, 8.761, 17.386], [10.41, 10.305, 23.424], [9.076, 5.7, 17.842], [3.55, 3.316, 19.632], [3.866, 1.563, 23.793], [2.752, 5.031, 20.288], [7.743, 1.558, 22.325], [3.913, 6.578, 18.462], [3.907, 6.806, 21.839], [1.948, 10.308, 18.102], [9.122, 8.559, 23.798], [7.113, 2.737, 17.889], [0.403, 5.774, 19.645], [3.863, 5.06, 23.799], [6.305, 5.056, 23.849], [3.901, 3.314, 21.839], [8.157, 6.689, 16.267], [5.16, 6.807, 23.424], [7.595, 9.844, 16.407], [2.494, 5.058, 22.323], [8.307, 3.306, 19.298], [9.178, 6.788, 19.687], [2.198, 6.816, 19.53], [6.626, 3.307, 22.035], [10.413, 6.807, 23.42], [7.121, 10.421, 18.372], [8.748, 0.137, 15.083], [8.182, 1.517, 20.203], [4.539, 9.857, 18.175], [9.152, 3.306, 21.841], [0.501, 5.029, 17.595], [0.973, 1.671, 18.046], [7.743, 5.058, 22.324], [3.328, 10.468, 19.59], [9.155, 10.306, 21.84], [1.056, 5.058, 23.846], [1.368, 7.063, 17.687], [8.747, 10.113, 19.565], [1.056, 1.556, 23.852], [6.312, 8.559, 23.85], [6.629, 10.306, 22.032], [5.155, 3.308, 23.422], [5.022, 4.242, 18.706], [10.023, 7.444, 15.823], [6.631, 6.808, 22.038], [5.163, 10.306, 23.423], [1.379, 10.308, 22.036], [3.906, 10.304, 21.841], [1.144, 9.576, 15.777], [9.156, 6.809, 21.838], [2.115, 3.638, 18.058], [2.498, 8.558, 22.324], [2.492, 1.558, 22.325], [4.735, 1.571, 19.634], [3.891, 1.838, 16.933], [1.382, 6.809, 22.03], [9.924, 0.308, 18.053], [10.406, 3.306, 23.424], [7.826, 8.396, 20.242], [7.747, 8.558, 22.326], [1.062, 8.556, 23.847], [2.826, 8.591, 20.218], [3.434, 8.195, 15.138], [6.862, 9.638, 13.252], [5.039, 0.955, 12.386], [2.175, 1.677, 19.981], [0.253, 0.68, 14.439], [10.075, 3.2, 18.378], [2.822, 3.451, 15.878], [7.692, 5.386, 14.975], [5.182, 6.586, 14.717], [7.05, 8.227, 15.345], [7.536, 0.755, 11.42], [1.499, 6.515, 12.659], [1.132, 1.909, 16.111], [1.228, 4.953, 15.793], [1.406, 7.58, 14.565], [3.374, 10.116, 16.099], [5.613, 7.984, 19.406], [7.624, 3.847, 13.276]]}, "structure_after_r2SCAN": {"cell_angstrom": [10.5, 10.5, 29.0], "elements": "Si O Si O O O O O O Si O O Si O O O Si O O O Si O O O Si O O O O O Si O Si Si Si Si Si Si O O O O O Si Si O O O Si O O Si O Si Si O O Si O Si O O O O Si O O O O O Si O O Hf O O O O O O O O Hf Hf O Hf O O Hf O O O O O O O O O Hf Hf Hf Hf Hf Hf Hf O Hf O O O O O Hf Hf Hf Hf O O O Hf O O O Hf O O O Hf O O O O O Hf Hf O O O O Hf O Hf O O O Sr O O Dy O Dy O Sr O O O O O Dy Dy Sr Sr", "tags": "001010011000010001111111000001010000111000110110110101100110010001101110211221221112112121212112221212111221111211212211222211222212122112121221111111111111111111", "positions_angstrom": [[4.132, 8.754, 5.85], [2.688, 8.373, 5.148], [10.185, 9.176, 11.721], [7.721, 10.191, 6.211], [8.724, 8.358, 11.967], [3.812, 10.216, 6.458], [1.936, 1.716, 5.968], [3.784, 3.252, 9.934], [5.73, 9.426, 10.869], [5.612, 3.394, 6.562], [0.353, 2.418, 8.058], [10.269, 0.332, 6.564], [8.254, 7.881, 8.386], [9.255, 2.637, 10.263], [8.756, 3.938, 7.82], [3.432, 5.638, 8.268], [9.342, 2.672, 8.652], [2.703, 1.141, 11.013], [3.425, 9.363, 12.035], [6.229, 2.758, 10.762], [4.39, 8.531, 10.988], [5.56, 5.219, 10.162], [9.308, 2.027, 12.828], [1.562, 6.092, 9.911], [0.407, 1.832, 6.52], [3.043, 1.366, 8.238], [9.001, 9.326, 8.368], [4.945, 4.82, 6.139], [0.233, 7.231, 5.47], [0.503, 8.215, 10.734], [9.237, 6.753, 5.908], [3.507, 7.933, 9.738], [8.638, 3.799, 6.194], [2.546, 6.866, 8.893], [3.883, 5.871, 6.713], [1.753, 7.31, 5.996], [0.808, 6.657, 11.224], [5.93, 1.066, 10.949], [4.983, 0.937, 9.645], [9.83, 2.774, 5.693], [2.514, 5.866, 5.818], [5.71, 3.415, 8.166], [5.978, 6.492, 17.248], [4.618, 5.613, 17.488], [7.04, 8.724, 5.992], [5.218, 4.808, 12.85], [2.661, 0.82, 13.756], [8.46, 1.379, 8.174], [5.339, 3.679, 9.72], [0.349, 9.294, 13.155], [4.424, 7.41, 6.738], [8.453, 6.89, 11.252], [5.634, 8.903, 5.188], [5.642, 5.777, 11.678], [9.027, 1.449, 11.369], [9.16, 6.843, 7.531], [8.917, 5.226, 5.48], [3.524, 1.669, 9.714], [7.92, 7.239, 9.787], [3.354, 1.25, 6.669], [6.888, 8.104, 7.514], [9.786, 5.994, 11.298], [7.098, 3.296, 5.897], [4.581, 2.198, 6.158], [8.854, 0.055, 7.324], [4.025, 5.073, 16.083], [9.948, 0.14, 11.066], [1.863, 7.658, 7.615], [7.259, 6.09, 11.98], [4.89, 7.214, 11.877], [3.386, 0.466, 12.363], [8.114, 7.74, 5.245], [8.768, 1.714, 23.558], [5.388, 1.488, 17.589], [7.599, 5.291, 19.946], [5.959, 1.712, 23.608], [8.769, 5.217, 23.556], [10.08, 8.663, 19.319], [1.029, 3.463, 21.797], [3.524, 8.713, 23.559], [5.681, 0.423, 15.792], [8.304, 8.525, 17.543], [-0.097, 8.877, 17.206], [10.063, 10.461, 23.185], [8.771, 5.753, 17.647], [3.239, 3.454, 19.423], [3.519, 1.719, 23.554], [2.415, 5.163, 20.046], [7.396, 1.714, 22.085], [3.615, 6.69, 18.236], [3.56, 6.962, 21.6], [1.654, 10.468, 17.907], [8.775, 8.715, 23.559], [6.837, 2.878, 17.641], [0.096, 5.944, 19.402], [3.516, 5.217, 23.56], [5.958, 5.212, 23.61], [3.554, 3.47, 21.599], [7.869, 6.771, 16.09], [4.813, 6.964, 23.185], [7.337, 9.936, 16.247], [2.148, 5.215, 22.083], [7.999, 3.474, 19.071], [8.848, 6.94, 19.456], [1.919, 6.965, 19.311], [6.279, 3.464, 21.796], [10.066, 6.964, 23.181], [6.82, 10.536, 18.185], [8.537, 0.124, 14.889], [7.863, 1.682, 19.965], [4.246, 10.001, 17.958], [8.805, 3.462, 21.602], [0.209, 5.133, 17.424], [0.668, 1.785, 17.838], [7.396, 5.214, 22.085], [3.035, 10.613, 19.377], [8.808, 10.462, 21.601], [0.71, 5.214, 23.606], [1.09, 7.199, 17.464], [8.451, 10.266, 19.376], [0.709, 1.713, 23.612], [5.965, 8.715, 23.611], [6.282, 10.463, 21.793], [4.809, 3.464, 23.183], [4.729, 4.363, 18.518], [9.706, 7.569, 15.661], [6.284, 6.965, 21.798], [4.816, 10.462, 23.183], [1.032, 10.464, 21.797], [3.559, 10.46, 21.602], [0.925, 9.625, 15.647], [8.809, 6.965, 21.599], [1.816, 3.727, 17.821], [2.152, 8.715, 22.085], [2.145, 1.714, 22.086], [4.427, 1.715, 19.403], [3.636, 1.974, 16.694], [1.035, 6.966, 21.791], [9.604, 0.412, 17.817], [10.059, 3.462, 23.185], [7.508, 8.555, 20.02], [7.401, 8.714, 22.086], [0.716, 8.712, 23.608], [2.513, 8.745, 19.982], [3.21, 8.244, 15.053], [6.829, 9.553, 13.091], [5.005, 0.981, 12.353], [1.862, 1.821, 19.77], [0.057, 0.677, 14.291], [9.775, 3.308, 18.176], [2.532, 3.536, 15.65], [7.44, 5.443, 14.833], [4.918, 6.675, 14.545], [6.763, 8.318, 15.202], [7.503, 0.77, 11.35], [1.513, 6.544, 12.631], [0.852, 2.007, 15.902], [0.963, 5.143, 15.615], [1.214, 7.517, 14.58], [3.114, 10.212, 15.901], [5.35, 8.143, 19.078], [7.362, 3.706, 13.343]]}, "notes_on_the_results": {"known_limit": "Where our DFT code holds a lanthanide's 4f shell in the core, it uses pslibrary's PAW files with an added f projector. That projector was set by agreement with VASP, so a repeat in VASP isn't wholly independent. "}, "run_times": ["melt and quench of 2 cells with the learned potential PET-MAD, 64 runs (162 atoms): 2,756 to 5,917 s each on 4 vCPUs (AMD EPYC, Intel Xeon).", "r²SCAN relaxation in our DFT code, 128 runs (162 atoms): 117 to 657 s each on 16 vCPUs (AMD EPYC, Intel Xeon).", "HSE06 single point in our DFT code, 3 runs (162 atoms): 577 to 1,061 s each on 16 vCPUs (AMD EPYC, Intel Xeon)."]}